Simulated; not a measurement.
{"series": "Guests making the same hops into vacancies of amorphous Ni₅₀Ta₅₀, in which only the guest changes", "guest": "Au", "host": "amorphous Ni₅₀Ta₅₀", "what": "One Au atom on a site of Ni or Ta, hopping into a vacancy of that site's element beside it. A real glass needn't diffuse by vacancies, which can close up, above all when it's warm.", "method": "Plane-wave PAW DFT in our DFT code, in neutral cells at the host's own lattice, with a Gaussian smearing of 0.1 eV and no vibrational terms. r²SCAN relaxed the atoms to about 0.025 eV/Å, and ran climbing-image elastic bands to 0.06, at the one k-point (¼, ¼, ¼) and without the program's default test that a top has only one unstable direction. Its energies are single points with a search for lower electronic states, on a shifted 2×2×2 mesh, with a smooth cutoff centred on 510 eV, and are extrapolated to no smearing. PBEsol and RPBE have the same structures, scaled to the host's volume in that functional, with no relaxation or search of their own, so a very low barrier can come out negative. They start from r²SCAN's state, or for a foreign guest from V to Ni afresh, with a moment on it.", "search": "The learned potential PET-MAD-S 1.6 tried 96 random vacancies, each with up to three of its nearest like atoms. 76 stayed open at both ends of a hop with a barrier, and each took its easiest such hop. r²SCAN ran 12 of them for the host's own atom, and these are among those that it confirmed. So they aren't a fair sample of all its sites, and probably favour that atom over a guest. A guest starts from that atom's band. The potential also relaxed three bowed paths for it, and r²SCAN ran the lowest that went another way, if that was about as low. Other neighbours' hops, and the vacancy's way back round the guest, weren't tried.", "definitions": "The substitution energy is that of exchanging a host atom for the guest, with both elements as reservoirs. It and the binding count from any lower state to which the host relaxed once its atom was put back (host_settled_by_eV). A vacancy's formation energy is against its own element too. The binding is positive where the guest makes the vacancy cheaper to form. The barrier is the path's top over its start. The activation over the host's own atom is the guest's barrier, less that atom's on the same hop and less the binding. An element's reference is its crystal, relaxed in each functional: face-centred cubic Au; face-centred cubic Ni (μB an atom: 0.7 in r²SCAN, 0.6 in PBEsol, 0.7 in RPBE); body-centred cubic Ta. A rate is (kT/h) exp(−barrier/kT), with that prefactor assumed, for a guest that is already at the start. It ignores the hop back, and so is no rate of diffusion. Neighbours lie within 0.45 Å of the sum of the two covalent radii. Charges and volumes are Bader's, and are null where the program warned of unstable basins at or beside the guest, and for Be, whose charges proved erratic. Moments are Hirshfeld's, and in a host that is otherwise no magnet a small one on the cell alone may be an artefact. atoms_near lists those within 3.6 Å of the guest, by their x, y and z from it in Å. band is at the one k-point, and gives each image's distance of the guest from its start in Å, and its energy in eV. Of the other bands, an unfinished one was usually stopped as too high, so its top is no saddle, and one to no well ends under 0.05 eV below its top. band's_warnings are the program's own codes. estimated_change_at_a_relaxed_volume_eV comes from the pressures and the bulk modulus, and isn't included in any value.", "lab_check": "This missed its check. In 14 cases in glasses of metals alone, changes between guests in the main method's mean activation over the host's own atom were set against those in measured activation energies of diffusion (Hahn et al., 1987; Dörner and Mehrer, 1991; Sharma et al., 1994; Faupel et al., 2003). They were off by a mean of 0.28 eV, or 99% of their measured size, and 3 of the 6 over 0.3 eV had the right sign. No barrier, binding, substitution energy or vacancy's energy was checked by itself.", "known_errors": "Sites differ, and one guest's barriers in one host scatter by a median 60% of their mean. A missed path leaves a barrier too high. Twice as many bowed paths from another seed moved 48 barriers by a mean of 0.000 eV (0.0% of their mean size). Going from the one k-point to the mesh moved 1309 barriers of voids and vacancies by a mean of 0.05 eV (5% of their mean size), and a 3×3×3 mesh then moved 16 voids' barriers by a mean of 0.02 eV (1% of their mean size). VASP's r²SCAN, on the same structures, differed from 23 barriers by a mean of 0.005 eV (0.5% of their mean size). The test of a top's order left 13 voids' barriers unchanged, 12 of them in metallic glasses. Three more, in trial cells of nitrides, gave no comparison, as the repeat found a lower start. No larger cell was tried.", "the_host": {"cells": "3 periodic cells with no surface, chosen from four or five for a low energy and no strong Bragg peak, though so small a cell can be partly ordered or demixed. Learned potentials quenched them from the melt (NEP89, under 1 GPa, at about 2 and 8 K/ps). The learned PET-MAD-S 1.6 annealed each briefly and kept whichever of 450 or more local disturbances, swaps of unlike atoms among them, lowered it, and r²SCAN relaxed it to about zero stress. Such a glass can still settle further, and a deposited film can be more porous, less pure or crystalline.", "atoms_in_a_cell": {"Ni": 50, "Ta": 50}, "in_r²SCAN_without_spin": {"density_g_cm3": 13.91, "one_cell's_rough_bulk_modulus_GPa": 230, "states_at_the_Fermi_level_per_eV_and_atom": 0.83, "mean_Bader_charges_e": {"Ni": -0.81, "Ta": 0.81}}}, "over_the_hops": {"on_Ni_sites": {"substitution_energy_eV": {"count": 2, "mean": {"r²SCAN": 0.8, "PBEsol": 0.74, "RPBE": 0.79}, "r²SCAN's_range": [0.67, 0.92], "r²SCAN's_standard_error": 0.12, "methods'_agreement_beyond_0.05_eV": {"on_each_member's_sign": {"agree": 2, "disagree": 0}, "on_each_pair's_order": {"agree": 1, "disagree": 0}}}, "binding_to_the_vacancy_eV": {"count": 2, "mean": {"r²SCAN": 0.34, "PBEsol": 0.32, "RPBE": 0.31}, "r²SCAN's_range": [0.28, 0.39], "r²SCAN's_standard_error": 0.05, "methods'_agreement_beyond_0.05_eV": {"on_each_member's_sign": {"agree": 2, "disagree": 0}, "on_each_pair's_order": {"agree": 1, "disagree": 0}}}, "barrier_eV": {"count": 2, "mean": {"r²SCAN": 1.64, "PBEsol": 1.62, "RPBE": 1.45}, "r²SCAN's_range": [0.58, 2.7], "r²SCAN's_standard_error": 1.06, "methods'_agreement_beyond_0.05_eV": {"on_each_member's_sign": {"agree": 2, "disagree": 0}, "on_each_pair's_order": {"agree": 1, "disagree": 0}}}, "activation_over_the_host's_own_atom_eV": {"count": 2, "mean": {"r²SCAN": -0.22, "PBEsol": -0.19, "RPBE": -0.22}, "r²SCAN's_range": [-0.73, 0.3], "r²SCAN's_standard_error": 0.51, "methods'_agreement_beyond_0.05_eV": {"on_each_member's_sign": {"agree": 2, "disagree": 0}, "on_each_pair's_order": {"agree": 1, "disagree": 0}}}}, "on_Ta_sites": {"substitution_energy_eV": {"count": 2, "mean": {"r²SCAN": 0.02, "PBEsol": -0.1, "RPBE": 0.03}, "r²SCAN's_range": [-0.06, 0.09], "r²SCAN's_standard_error": 0.07, "methods'_agreement_beyond_0.05_eV": {"on_each_member's_sign": {"agree": 0, "disagree": 0, "too_close_to_tell": 2}, "on_each_pair's_order": {"agree": 1, "disagree": 0}}}, "binding_to_the_vacancy_eV": {"count": 2, "mean": {"r²SCAN": 0.06, "PBEsol": 0.04, "RPBE": 0.1}, "r²SCAN's_range": [-0.06, 0.17], "r²SCAN's_standard_error": 0.12, "methods'_agreement_beyond_0.05_eV": {"on_each_member's_sign": {"agree": 1, "disagree": 0, "too_close_to_tell": 1}, "on_each_pair's_order": {"agree": 1, "disagree": 0}}}, "barrier_eV": {"count": 2, "mean": {"r²SCAN": 0.35, "PBEsol": 0.34, "RPBE": 0.3}, "r²SCAN's_range": [0.34, 0.35], "r²SCAN's_standard_error": 0.0, "methods'_agreement_beyond_0.05_eV": {"on_each_member's_sign": {"agree": 2, "disagree": 0}, "on_each_pair's_order": {"agree": 0, "disagree": 0, "too_close_to_tell": 1}}}, "activation_over_the_host's_own_atom_eV": {"count": 2, "mean": {"r²SCAN": 0.09, "PBEsol": 0.16, "RPBE": -0.01}, "r²SCAN's_range": [-0.07, 0.25], "r²SCAN's_standard_error": 0.16, "methods'_agreement_beyond_0.05_eV": {"on_each_member's_sign": {"agree": 1, "disagree": 0, "too_close_to_tell": 1}, "on_each_pair's_order": {"agree": 1, "disagree": 0}}}}}, "hops": [{"hop": 1, "cell": 1, "between_sites_of": "Ni", "barrier_eV": {"r²SCAN": 0.58, "PBEsol": 0.51, "RPBE": 0.5}, "end_over_start_eV": {"r²SCAN": 0.43, "PBEsol": 0.38, "RPBE": 0.37}, "substitution_energy_eV": {"r²SCAN": 0.92, "PBEsol": 0.87, "RPBE": 0.89}, "binding_to_the_vacancy_eV": {"r²SCAN": 0.39, "PBEsol": 0.36, "RPBE": 0.34}, "activation_over_the_host's_own_atom_eV": {"r²SCAN": -0.73, "PBEsol": -0.72, "RPBE": -0.67}, "barrier_of_the_host's_own_atom_eV": {"r²SCAN": 0.93, "PBEsol": 0.86, "RPBE": 0.83}, "vacancy's_formation_energy_with_no_guest_eV": {"r²SCAN": 1.58, "PBEsol": 1.68, "RPBE": 1.55}, "log10_of_the_hop's_rate_per_s": {"100 °C": {"r²SCAN": 5.0, "PBEsol": 6.0, "RPBE": 6.1, "spread": 1.1}, "400 °C": {"r²SCAN": 8.8, "PBEsol": 9.4, "RPBE": 9.4, "spread": 0.6}}, "in_r²SCAN": {"with_no_vacancy": {"distance_from_the_site_Å": 0.1, "neighbours": {"Ni": {"count": 2, "shortest_Å": 2.48, "mean_Å": 2.51}, "Ta": {"count": 9, "shortest_Å": 2.64, "mean_Å": 2.86}}, "charge_e": -1.52, "volume_Å³": 20.0, "moment_μB": 0.0}, "at_the_start": {"neighbours": {"Ni": {"count": 1, "shortest_Å": 2.61, "mean_Å": 2.61}, "Ta": {"count": 8, "shortest_Å": 2.61, "mean_Å": 2.8}}, "charge_e": -1.55, "volume_Å³": 22.3, "moment_μB": 0.0, "atoms_near": "Ta -0.11 -2.54 0.56; Ni -0.46 1.44 2.13; Ta 0.05 0.87 -2.48; Ta -2.30 -0.31 1.42; Ta 2.50 0.86 -0.93; Ta 1.92 0.23 2.05; Ta -2.01 2.01 -0.13; Ta 0.99 2.74 0.19; Ta 1.43 -1.76 -2.02; Ni 3.05 -1.56 0.24; Ta -0.20 -1.35 3.30"}, "at_the_top": {"neighbours": {"Ta": {"count": 9, "shortest_Å": 2.65, "mean_Å": 2.96}}, "charge_e": -1.36, "volume_Å³": 23.0, "moment_μB": 0.0, "atoms_near": "Ta 0.83 0.97 -2.33; Ta 0.54 -2.18 1.45; Ta -1.47 2.26 0.62; Ta -1.71 -0.11 2.18; Ta 2.05 -1.64 -1.34; Ta 2.88 0.92 -0.18; Ta -2.75 -0.22 -1.36; Ni -1.44 2.14 -2.04; Ni 0.08 1.62 2.89; Ta 1.49 2.85 0.95; Ta -2.17 -2.58 0.10; Ni 0.36 -3.30 -0.80; Ta -1.04 -2.17 -2.59"}, "moving_most_across_the_top": "the guest", "at_the_end": {"neighbours": {"Ni": {"count": 1, "shortest_Å": 2.76, "mean_Å": 2.76}, "Ta": {"count": 8, "shortest_Å": 2.58, "mean_Å": 2.79}}, "charge_e": -1.47, "volume_Å³": 22.1, "moment_μB": 0.0}, "jump_Å": 1.69, "neighbours_left_behind": 4, "other_atoms_that_moved_over_1_Å": [], "band": [[0.0, 0.0], [0.2, 0.1], [0.5, 0.39], [1.0, 0.59], [1.5, 0.46], [1.5, 0.52], [1.7, 0.5]], "band's_warnings": ["neb_end_point"], "moved_with_spin": false, "rise_in_the_cell's_pressure_from_start_to_top_GPa": -0.18, "estimated_change_at_a_relaxed_volume_eV": {"barrier": 0.0}}}, {"hop": 2, "cell": 1, "between_sites_of": "Ni", "barrier_eV": {"r²SCAN": 2.7, "PBEsol": 2.74, "RPBE": 2.39}, "end_over_start_eV": {"r²SCAN": 1.98, "PBEsol": 2.15, "RPBE": 1.84}, "substitution_energy_eV": {"r²SCAN": 0.67, "PBEsol": 0.61, "RPBE": 0.69}, "binding_to_the_vacancy_eV": {"r²SCAN": 0.28, "PBEsol": 0.27, "RPBE": 0.28}, "activation_over_the_host's_own_atom_eV": {"r²SCAN": 0.3, "PBEsol": 0.34, "RPBE": 0.23}, "barrier_of_the_host's_own_atom_eV": {"r²SCAN": 2.12, "PBEsol": 2.13, "RPBE": 1.87}, "vacancy's_formation_energy_with_no_guest_eV": {"r²SCAN": 0.81, "PBEsol": 0.81, "RPBE": 0.8}, "log10_of_the_hop's_rate_per_s": {"100 °C": {"r²SCAN": -23.6, "PBEsol": -24.1, "RPBE": -19.4, "spread": 4.7}, "400 °C": {"r²SCAN": -7.1, "PBEsol": -7.4, "RPBE": -4.8, "spread": 2.6}}, "in_r²SCAN": {"with_no_vacancy": {"distance_from_the_site_Å": 0.3, "neighbours": {"Ni": {"count": 6, "shortest_Å": 2.48, "mean_Å": 2.62}, "Ta": {"count": 7, "shortest_Å": 2.68, "mean_Å": 2.96}}, "charge_e": -1.11, "volume_Å³": 18.8, "moment_μB": 0.0}, "at_the_start": {"neighbours": {"Ni": {"count": 5, "shortest_Å": 2.53, "mean_Å": 2.66}, "Ta": {"count": 7, "shortest_Å": 2.67, "mean_Å": 2.91}}, "charge_e": -1.25, "volume_Å³": 20.2, "moment_μB": 0.0, "atoms_near": "Ni -2.43 -0.07 0.70; Ni 1.07 -1.72 -1.53; Ni -1.74 1.72 -0.88; Ni 2.55 0.27 -0.73; Ta 1.54 -1.85 1.17; Ta -0.81 1.48 2.08; Ta 0.90 0.91 -2.44; Ni -1.62 -0.04 -2.48; Ta 2.03 1.40 1.69; Ta -1.29 -2.52 -1.01; Ta -1.27 -2.04 1.97; Ta 0.68 3.07 -0.18"}, "at_the_top": {"neighbours": {"Ni": {"count": 2, "shortest_Å": 2.67, "mean_Å": 2.67}, "Ta": {"count": 7, "shortest_Å": 2.5, "mean_Å": 2.87}}, "charge_e": -1.19, "volume_Å³": 21.1, "moment_μB": 0.0, "atoms_near": "Ta -1.84 1.70 0.02; Ta 1.41 -2.13 -0.30; Ta 2.09 1.61 0.38; Ni 1.87 0.46 -1.85; Ni -2.26 -0.53 -1.34; Ta -1.55 -2.34 0.49; Ta -0.68 -0.60 2.83; Ta 2.18 -0.60 2.24; Ni 0.57 -1.37 -2.83; Ta 0.25 2.00 2.71; Ni 3.33 -0.66 0.00; Ni 0.49 -2.78 1.98; Ta 0.42 3.05 -1.71"}, "moving_most_across_the_top": "the guest", "at_the_end": {"neighbours": {"Ni": {"count": 2, "shortest_Å": 2.74, "mean_Å": 2.79}, "Ta": {"count": 8, "shortest_Å": 2.53, "mean_Å": 2.74}}, "charge_e": -1.63, "volume_Å³": 21.1, "moment_μB": 0.0}, "jump_Å": 2.36, "neighbours_left_behind": 7, "other_atoms_that_moved_over_1_Å": [], "band": [[0.0, 0.0], [0.2, 0.09], [0.4, 0.71], [0.9, 1.85], [1.6, 2.58], [2.0, 2.45], [2.3, 2.17], [2.4, 2.01], [2.4, 1.92]], "moved_with_spin": false, "rise_in_the_cell's_pressure_from_start_to_top_GPa": 1.11, "estimated_change_at_a_relaxed_volume_eV": {"barrier": 0.0}}}, {"hop": 3, "cell": 2, "between_sites_of": "Ta", "barrier_eV": {"r²SCAN": 0.35, "PBEsol": 0.33, "RPBE": 0.3}, "end_over_start_eV": {"r²SCAN": -0.07, "PBEsol": -0.04, "RPBE": -0.03}, "substitution_energy_eV": {"r²SCAN": -0.06, "PBEsol": -0.15, "RPBE": -0.03}, "binding_to_the_vacancy_eV": {"r²SCAN": 0.17, "PBEsol": 0.19, "RPBE": 0.2}, "activation_over_the_host's_own_atom_eV": {"r²SCAN": -0.07, "PBEsol": -0.03, "RPBE": -0.16}, "barrier_of_the_host's_own_atom_eV": {"r²SCAN": 0.25, "PBEsol": 0.17, "RPBE": 0.26}, "vacancy's_formation_energy_with_no_guest_eV": {"r²SCAN": 1.51, "PBEsol": 1.63, "RPBE": 1.46}, "log10_of_the_hop's_rate_per_s": {"100 °C": {"r²SCAN": 8.2, "PBEsol": 8.4, "RPBE": 8.9, "spread": 0.7}, "400 °C": {"r²SCAN": 10.5, "PBEsol": 10.7, "RPBE": 10.9, "spread": 0.4}}, "in_r²SCAN": {"with_no_vacancy": {"distance_from_the_site_Å": 0.2, "neighbours": {"Ni": {"count": 4, "shortest_Å": 2.54, "mean_Å": 2.72}, "Ta": {"count": 9, "shortest_Å": 2.65, "mean_Å": 2.99}}, "charge_e": -1.25, "volume_Å³": 20.1, "moment_μB": 0.0}, "at_the_start": {"neighbours": {"Ni": {"count": 3, "shortest_Å": 2.54, "mean_Å": 2.63}, "Ta": {"count": 8, "shortest_Å": 2.73, "mean_Å": 3.02}}, "charge_e": -1.03, "volume_Å³": 21.7, "moment_μB": 0.0, "atoms_near": "Ni -1.33 -2.16 0.09; Ni -2.04 1.23 -1.10; Ni 2.00 1.81 -0.24; Ta -0.29 2.72 -0.05; Ta 2.76 -0.59 -0.18; Ta -1.49 -0.66 2.43; Ta 0.88 -2.12 -1.84; Ta 1.08 -2.28 1.56; Ta 1.17 0.38 2.73; Ni -2.43 1.49 1.24; Ta -1.87 -1.31 -2.33; Ta -3.45 -0.65 -0.09"}, "at_the_top": {"neighbours": {"Ni": {"count": 3, "shortest_Å": 2.6, "mean_Å": 2.67}, "Ta": {"count": 5, "shortest_Å": 2.72, "mean_Å": 2.93}}, "charge_e": -0.88, "volume_Å³": 21.7, "moment_μB": 0.0, "atoms_near": "Ni -2.31 1.20 -0.04; Ni 1.89 1.70 0.73; Ta 0.79 -2.39 -1.05; Ni -1.44 -2.12 0.99; Ta -0.44 2.54 1.00; Ta 2.62 -0.72 0.70; Ta -2.08 -1.44 -1.43; Ni 1.81 -0.24 -2.46; Ni -1.84 0.68 -2.54; Ni -1.17 2.75 -1.45; Ta 0.85 -2.30 2.39; Ni -0.20 -0.99 -3.33"}, "moving_most_across_the_top": "the guest", "at_the_end": {"neighbours": {"Ni": {"count": 6, "shortest_Å": 2.6, "mean_Å": 2.72}, "Ta": {"count": 6, "shortest_Å": 2.79, "mean_Å": 2.93}}, "charge_e": -0.92, "volume_Å³": 20.6, "moment_μB": 0.0}, "jump_Å": 1.82, "neighbours_left_behind": 5, "other_atoms_that_moved_over_1_Å": [], "band": [[0.0, 0.0], [0.3, 0.05], [0.6, 0.21], [0.9, 0.28], [1.3, 0.14], [1.6, -0.07], [1.8, -0.14]], "moved_with_spin": false, "rise_in_the_cell's_pressure_from_start_to_top_GPa": -0.08, "estimated_change_at_a_relaxed_volume_eV": {"barrier": -0.01}}}, {"hop": 4, "cell": 3, "between_sites_of": "Ta", "barrier_eV": {"r²SCAN": 0.34, "PBEsol": 0.35, "RPBE": 0.3}, "end_over_start_eV": {"r²SCAN": -0.49, "PBEsol": -0.55, "RPBE": -0.47}, "substitution_energy_eV": {"r²SCAN": 0.09, "PBEsol": -0.04, "RPBE": 0.09}, "binding_to_the_vacancy_eV": {"r²SCAN": -0.06, "PBEsol": -0.1, "RPBE": 0.0}, "activation_over_the_host's_own_atom_eV": {"r²SCAN": 0.25, "PBEsol": 0.34, "RPBE": 0.13}, "barrier_of_the_host's_own_atom_eV": {"r²SCAN": 0.15, "PBEsol": 0.1, "RPBE": 0.17}, "vacancy's_formation_energy_with_no_guest_eV": {"r²SCAN": 2.99, "PBEsol": 3.06, "RPBE": 2.75}, "log10_of_the_hop's_rate_per_s": {"100 °C": {"r²SCAN": 8.2, "PBEsol": 8.2, "RPBE": 8.9, "spread": 0.7}, "400 °C": {"r²SCAN": 10.6, "PBEsol": 10.6, "RPBE": 10.9, "spread": 0.3}}, "in_r²SCAN": {"with_no_vacancy": {"distance_from_the_site_Å": 0.2, "neighbours": {"Ni": {"count": 5, "shortest_Å": 2.49, "mean_Å": 2.71}, "Ta": {"count": 7, "shortest_Å": 2.78, "mean_Å": 2.89}}, "charge_e": -1.12, "volume_Å³": 19.5, "moment_μB": 0.0}, "at_the_start": {"neighbours": {"Ni": {"count": 5, "shortest_Å": 2.5, "mean_Å": 2.64}, "Ta": {"count": 7, "shortest_Å": 2.79, "mean_Å": 3.04}}, "charge_e": -0.85, "volume_Å³": 21.1, "moment_μB": 0.0, "atoms_near": "Ni 1.14 1.68 1.45; Ni -1.57 -0.69 -1.92; Ni -0.01 -2.46 -0.80; Ni 0.09 0.99 -2.59; Ni 0.49 2.64 -0.74; Ta 1.76 -1.87 1.09; Ta -2.90 -0.27 0.34; Ta -1.37 2.02 1.66; Ta -1.93 2.00 -1.33; Ta 0.45 -0.04 3.05; Ta -1.01 -2.48 1.61; Ta 0.57 -1.34 -3.00; Ni -2.26 -0.47 2.62"}, "at_the_top": {"neighbours": {"Ni": {"count": 6, "shortest_Å": 2.5, "mean_Å": 2.69}, "Ta": {"count": 4, "shortest_Å": 2.72, "mean_Å": 3.14}}, "charge_e": -0.61, "volume_Å³": 21.6, "moment_μB": 0.0, "atoms_near": "Ni 0.19 1.68 1.84; Ni -0.88 -2.43 -0.31; Ni -0.81 1.03 -2.25; Ni -0.40 2.66 -0.35; Ta 0.95 -1.98 1.61; Ni -2.35 -0.62 -1.39; Ta -0.30 -1.33 -2.59; Ni 1.50 -2.31 -0.98; Ni 2.17 2.38 0.61; Ta 2.49 0.42 2.30; Ni 3.18 -1.26 0.62; Ta -0.41 -0.05 3.48; Ta -2.80 2.00 -0.89"}, "moving_most_across_the_top": "the guest", "at_the_end": {"neighbours": {"Ni": {"count": 8, "shortest_Å": 2.67, "mean_Å": 2.77}, "Ta": {"count": 6, "shortest_Å": 3.01, "mean_Å": 3.11}}, "charge_e": -0.73, "volume_Å³": 20.8, "moment_μB": 0.0}, "jump_Å": 2.45, "neighbours_left_behind": 7, "other_atoms_that_moved_over_1_Å": [], "band": [[0.0, 0.0], [0.6, 0.24], [1.0, 0.36], [1.4, 0.25], [1.8, -0.09], [2.2, -0.39], [2.5, -0.48]], "moved_with_spin": false, "rise_in_the_cell's_pressure_from_start_to_top_GPa": -0.08, "estimated_change_at_a_relaxed_volume_eV": {"barrier": 0.0}}}], "run_times": ["r²SCAN relaxations and elastic bands in our DFT code, for a hop into a vacancy, 7 runs (99 atoms): 27 to 48 s each on one H100.", "searches for lower electronic states, and single points in r²SCAN, PBEsol and RPBE, in our DFT code, 6 runs (99 to 100 atoms): 58 to 183 s each on one H200.", "a search for paths on the learned potential PET-MAD-S 1.6, 4 runs (99 atoms): 437 to 640 s each on 4 vCPUs (AMD EPYC).", "searches for lower electronic states, and single points in r²SCAN, PBEsol and RPBE, in our DFT code, 9 runs (99 to 100 atoms): 56 to 206 s each on one H100.", "r²SCAN relaxations in our DFT code, of a guest on the host's site, 4 runs (100 atoms): 279 to 370 s each on 8 vCPUs (AMD EPYC 9755).", "r²SCAN relaxations and elastic bands in our DFT code, for a hop into a vacancy (99 atoms): 27 s on one H200.", "r²SCAN relaxation of an element's crystal in our DFT code, 3 runs (1 atoms): 7 to 11 s each on 8 vCPUs (AMD EPYC).", "PBEsol relaxation of an element's crystal in our DFT code, 3 runs (1 atoms): 7 to 8 s each on 8 vCPUs (AMD EPYC).", "RPBE relaxation of an element's crystal in our DFT code, 3 runs (1 atoms): 7 to 9 s each on 8 vCPUs (AMD EPYC)."]}